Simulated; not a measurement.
{"formula": "Rh3B2", "space_group": "Fdd2", "property": "relaxed structure and formation energy", "method": {"name": "r²SCAN", "program": "dft", "known_error": "On alloys and other crystals with few anions or none in our tests, it missed measured formation enthalpies by 0.05 eV per atom and volumes by 1.5% on average. Its competing phases and elements may have used any of our builds. Put on one zero, their energies agreed within 0.13 meV per atom in nine of ten, but about one magnetic run in fifty ended in another state."}, "notes": ["A learned potential took the relaxation's first steps, and DFT finished it. No distortion of lower symmetry was looked for, except any that an order of spins or orbitals brings, so the crystal may be unstable against one.", "The hull is built from a list of measured and predicted phases of these elements, in the same method. Most of those were relaxed by a learned potential and then loosely by DFT, which in a few left the potential's cell as it was.", "In our tests the cohesive energies of 22 transition metals missed by 0.4 eV per atom on average, and a compound carries its elements' errors in proportion.", "The states at the Fermi level are averaged over about 0.1 eV.", "A label such as Rh1 counts that element's sites, in the structure's order.", "The formation energy is relative to fcc Rh and α-rhombohedral B."], "values": {"formation_energy_eV_per_atom": -0.33, "energy_above_hull_meV_per_atom": 46, "cohesive_energy_eV_per_atom": 6.07, "band_gap_eV": 0.0, "states_at_fermi_level_per_eV_per_atom": 0.47, "unenhanced_sommerfeld_coefficient_mJ_per_K2_per_mol_of_atoms": 1.11, "density_g_per_cm3": 9.48, "volume_Å3_per_atom": 11.57, "magnetic_order": "none", "dimensions_of_bonding": 3, "is_polar": true, "nearest_neighbours_Å": {"Rh–B": 2.08}, "neighbours": {"Rh1": "4 B (2 at 2.13 and 2 at 2.28 Å) and 8 Rh (4 at 2.77, 2 at 2.82 and 2 at 2.96 Å)", "Rh2": "4 B (1 at 2.08, 2 at 2.11 and 1 at 2.15 Å) and 8 Rh at 2.73 to 2.96 Å", "B": "6 Rh at 2.08 to 2.28 Å"}, "lowest_mixture_of_other_formulas": [{"formula": "Rh4B3", "space_group": "R-3m", "share_of_atoms": 0.7, "formation_energy_eV_per_atom": -0.401, "structure_is_from": "OQMD"}, {"formula": "Rh2B", "space_group": "P2_1/m", "share_of_atoms": 0.3, "formation_energy_eV_per_atom": -0.316, "structure_is_from": "our own calculations"}], "energy_above_that_mixture_meV_per_atom": 45}, "structure": {"cell": {"a": 10.187, "b": 12.131, "c": 3.744}, "sites": [["Rh", "8a", 0, 0, 0], ["Rh", "16b", 0.0077, 0.1682, 0.4996], ["B", "16b", 0.0891, 0.3278, 0.5094]], "relaxed_in": "r²SCAN", "before_relaxation": {"source": "a calculated one from the Alexandria database", "space_group": "Fdd2", "cell": {"a": 10.213, "b": 12.196, "c": 3.797}, "sites": [["Rh", "8a", 0, 0, 0], ["Rh", "16b", 0.0073, 0.168, 0.499], ["B", "16b", 0.0881, 0.3284, 0.5074]]}}, "notes_on_the_results": {"notes": ["The crystal lies 46 meV per atom above another structure of this formula, one from our own calculations in space group P6_3/mmc. That structure has a formation energy of −0.376 eV per atom and 11.2 Å³ per atom, and is listed with 10 atoms in its primitive cell. On its own mesh of k-points, that structure's gap is zero in r²SCAN.", "No lower state came from starting with parallel spins."]}, "run_times": {"relaxation_and_ground_state": ["The learned potential PET-MAD, first guess at the structure, which DFT may not use (10 atoms): 10 s on 4 vCPUs (Intel Xeon).", "r²SCAN single point, 5 runs (10 atoms): from 11 s (81 k-points, spin-polarised) to 31 s (900 k-points) on 4 vCPUs (AMD EPYC), summing to 1.7 min.", "r²SCAN relaxation, 2 runs (10 atoms): 10 s (375 k-points, 6 steps) and 16 s (900 k-points, 5 steps) on 16 vCPUs (AMD EPYC).", "r²SCAN single point with band energies (10 atoms, 384 k-points, bands at 373 k-points): 17 s on 16 vCPUs (AMD EPYC).", "Together these used 19 vCPU-minutes."]}}